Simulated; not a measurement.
{"formula": "MnRh2As", "space_group": "Immm", "property": "magnetocrystalline anisotropy and orbital moments", "method": {"name": "r²SCAN with spin–orbit coupling, in the projected form, by second variation, summed by tetrahedra", "program": "dft", "known_error": "On 20 ferromagnetic metals in our tests, given their measured structures and orders, it had the measured easy direction for 16 and the anisotropy constant within a factor of two for 10, but another order can reverse its sign. r²SCAN has no unique form for spins that can tilt. On 60 random magnets with small cells, in the DFT code but with smearing, older PAW data and coarser k-meshes, the spin–orbit part in its multicollinear form, which we trust less, differed from the projected form's by a median of 21%, and had the other sign for 6. In the projected form, second variation came within 10% of self-consistent runs for 56 of the 58 of those that had both."}, "notes": ["The anisotropy field is 2K/M, the magnetic hardness is √(K/μ₀M²), and the bound on the energy product is for a coercivity as large as that field.", "The anisotropy is for 0 K, and includes the dipolar energy. We haven't tested the orbital moments against measurements.", "The remaining notes are on the crystal's structure and ground state.", "r²SCAN can give a metal moments that are too large, or that the real one lacks, and can choose the wrong order."], "values": {"anisotropy_constant_MJ_per_m3": 0.92, "anisotropy_energy_meV_per_magnetic_atom": 0.32, "easy_axis": "a", "hard_axis": "b", "direction_is_clear_of_the_k_point_error": true, "anisotropy_field_T": 2.6, "magnetic_hardness_parameter": 1.19, "bound_on_the_energy_product_kJ_per_m3": 161, "spin_magnetisation_T": 0.9, "orbital_moments_μB": {"spins along a": {"Mn": 0.023, "Rh": 0.002}, "spins along c": {"Mn": 0.028, "Rh": 0.007}}}, "structure": {"cell": {"a": 3.825, "b": 4.206, "c": 7.025}, "sites": [["Mn", "2a", 0, 0, 0], ["Rh", "4j", 0.5, 0, 0.273], ["As", "2c", 0.5, 0.5, 0]], "relaxed_in": "r²SCAN", "starting_structure": "a calculated one from the Alexandria database"}, "ground_state": {"method": "r²SCAN", "program": "dft", "energy_above_hull_meV_per_atom": 105, "magnetic_order": "ferromagnetic"}, "notes_on_the_results": {"notes": ["Spin–orbit coupling is added to the collinear state by second variation. In r²SCAN the spin moments within atomic spheres are Mn 3.89, Rh 0.22 μB.", "The easiest direction is a. Spins along c cost 0.324 meV per magnetic atom more, and along b, the hardest, 0.666. The barrier between the first two is K = 0.92 MJ/m³, to within about 0.03 from the k-points and how they are summed.", "In meV per magnetic atom, the energy along c less that along a is made of +0.305 from spin–orbit coupling in second variation with smearing, +0.019 from removing the smearing and +0.000 from the dipolar fields between the atoms (without a sample's shape). Half the change in each element's spin–orbit energy is Mn +0.194, Rh +0.076, As +0.033. That splits what two elements cause together equally between them, and would add up to the first part if second order were exact.", "Orbital moments are means over a site's atoms, projected on orthogonalised (Löwdin) atomic orbitals, in second variation, and positive where parallel to the atom's spin.", "The dipolar part is summed over the spin density of the run without spin–orbit coupling. It leaves out each atom's field on itself, taking an atom to be all the points that lie nearest to it. With touching spheres as the atoms, it would be +0.001 meV per magnetic atom, in place of +0.000.", "In its projected form, r²SCAN sees the spin density only along the direction that is being tested, so a tilt of the spins away from that direction has no exchange field.", "The finest k-mesh has 19,440 points. The directions' energies are summed on it by tetrahedra, which have no smearing but converge more slowly with the k-mesh. The density, the spin and orbital moments and the elements' shares have a Gaussian smearing of 0.1 eV. The PAW data and the cutoff, of 528 eV, are the defaults of the DFT code."]}, "run_times": {"this_property": ["r²SCAN single point (4 atoms, 720 k-points, spin-polarised): 29 s on 4 vCPUs (Intel Xeon).", "NumPy and SciPy, dipolar sum over the spin density: 2 s on 4 vCPUs (Intel Xeon).", "r²SCAN single point with force-theorem magnetic anisotropy, continued from the converged state, 2 runs (4 atoms, 720 k-points, spin-polarised): 2.3 min (5,760-point k-mesh for the non-self-consistent bands) and 4.9 min (19,440-point k-mesh for the non-self-consistent bands) on 4 vCPUs (Intel Xeon).", "Together these used 31 vCPU-minutes."]}}